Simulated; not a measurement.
{"film": "HfSi", "face": "HfSi(210)", "precursor": "HfI4", "co_reactants": ["SiH3N(CH3)2"], "about": "A calculated cycle of thermal atomic layer deposition (ALD), in growth on one face of the film itself, so it says nothing of nucleation on another material. Its values are calculated, and use a measurement only where they say so. The precursor and the process may never have been tried, and volatility wasn't calculated. * marks an adsorbed species, (g) a gas and (s) a solid. Formulas show which atoms are joined, and no multiple bonds.", "caveat": "In rev-vdW-DF2's tests of this slab with Cl, CO and an adatom, a finer k-mesh than the energies' moved an energy of adsorption by up to 0.004 eV (0.2%), a wider cell (where the site was the same) by 0.009 eV (0.5%), and more held layers by 0.07 eV (4.1%), where the percentages are of those energies' mean size.", "series": ["Thermal ALD on HfSi(210) with SiH3N(CH3)2, in which the metal's precursor changes", "Thermal ALD on HfSi(210) from HfI4, in which the co-reactant changes", "Thermal ALD from HfI4 and SiH3N(CH3)2, in which the film or its face changes"], "conditions": "HfI4 at 10 Pa for 2 s, then SiH3N(CH3)2 at 100 Pa for 10 s, each followed by 5 s in vacuum.", "method": {"slab": "The slab was cut from the crystal at rev-vdW-DF2's lattice (a = 6.878, b = 3.778, c = 5.234 Å), and is 6.0 Å thick, with its lowest 42% of atoms held and Si outermost. In rev-vdW-DF2 it had the lowest surface energy of 39 endings of 9 low-index faces that aren't polar, each in its smallest cell, at chemical potentials midway between those of the film's equilibria with its two neighbouring solids.", "dft": "Plane-wave PAW DFT in our DFT code. Each adsorbed fragment and each step was calculated alone on a slab about 11 to 14 Å wide. Learned potentials proposed poses and paths, and rev-vdW-DF2 gave the structures and the adsorbates' harmonic vibrations. r²SCAN+rVV10, optB88-vdW and RPBE are single points on those. optB88-vdW is close kin to rev-vdW-DF2, so their agreement shows little. RPBE has no dispersion, and can leave a molecule unbound on those structures, which acts as a false barrier to its landing, so its kinetics means little for bulky precursors.", "network": "The steps were listed by rule: the loss of each ligand, the scissions of small fragments, chosen transfers of H and of ligands, and the ways to volatile products. A step outside that list may be faster. A metal complex or silane that any of our cycles doses is taken only in the pose in which it lands, even where a step makes it on the face. Some have a form that is lower by 0.2 to about 2 eV, so such a step can be far too slow. A larger ligand breaks down only by the one or two routes that a rough search with the learned potential PET-MAD found easiest, and takes H in one order. That choice matters: for one Ru precursor, adding other cycles' carbon fragments cut the growth 7 to 600 times, and the precursor's own deposition thousands of times.", "rates": "Harmonic transition-state theory, on the adsorbates' own modes less a saddle's lowest, with those under 50 cm⁻¹ raised to that, and ideal gases with their full entropy. There's no tunnelling, and equivalent paths count once. Diffusion and a molecule's landing in its adsorbed state are assumed to have no barrier. An atom joins or leaves a solid, with no barrier, as a bare adatom. On a flat face a lone one usually lies well above the solid, so the last ligand may leave more easily at a real step or island. A metal atom can also do so with one of the face's O, as at a kink, and in a further run with one halogen. Either can give etching, which may or may not be real. Where DFT's layers of a compound film's own elements, or of Al or Zn, gather into islands, atoms also pass straight between those and the solids, which can speed etching as well as growth, though a step's values are a lone adatom's. Other atoms first have to leave theirs.", "simulation": "Our own mean-field rate equations, with 15 sites a nm² and nothing fitted to measurements, ran from the clean face for up to 100 cycles. Residues can go on building up for thousands, so even a growth that isn't marked as still changing may later fall, or stop. By-products never return, one with a metal, Si or B but no C or H leaves no faster than its vapour pressure in that functional allows (where it isn't also a reactant, and the calculated solids and 100 Pa of O2 can make it up; RPBE's is often many powers of ten above the others', and can give false etching), and the face keeps its structure. In a cycle, residues stay on top and block the face, and a solid that their chemical potentials favour is only noted. The precursor was also run by itself, on the steps that all its cycles on this face share, and once more with its metal's carbides, nitrides, oxides and phosphides free to grow and one atomic layer of the film within reach. Any carbon of its own can also become graphite, with no barrier, in a third such run, and in no other. In those three its own O, and its N except on a nitride, are crowded as its other fragments are. No other solid has a surface of its own, so the model can miss the growth of an oxide that ends a real window. The cycles ended sooner only where they repeated exactly, or were very slow to integrate. Any others are marked as still changing if their deposit varied by over 5% plus 0.005 atoms a nm² in the last 30, unless they swing. A swing's mean can depend on the time steps. The metal and each calculated compound of the film's two elements can grow, with no barrier to nucleation or to mixing, though a bare metal atom reaches a compound only through its pure solid, and one atomic layer of the earlier film can react in each cycle, or in the whole of a reactant's run by itself. Many windows rest on that depth. Si or B that nothing takes up stays adsorbed, so its dose limits itself by assumption. Bare foreign adatoms that are under 1e-20 a site name no solid, unless the face also holds islands of them, or bare carbon chains.", "crowding": "A fragment's binding weakens as in DFT's layers of it, or of one with the same two or more atoms other than H, and steeply beyond the densest, which a small cell can make too sharp for a large ligand. Any other, and NH3, is raised by the layer's spreading pressure times its van der Waals footprint, and if it's volatile by at most its binding. Any attraction in DFT's layers is left out, unless single atoms gather into islands. A gas with a calculated vapour pressure counts as volatile above 1e-4 Pa, a sharp switch that can itself start or stop the growth. Only this cycle's own layers lend their curves, so another cycle on this face may crowd the same fragment differently. A molecule that may lie on top of the layer takes almost no room, so one that evaporates slowly can pile up past a layer. A metal complex's saddle is raised as its reactants are, and any other by the mean of its two sides. There are no hydrogen bonds between unlike species, so NH3 and H2O are hindered too much. In 5678 of our rev-vdW-DF2 calculations of a fragment or a saddle in a layer of another, made after this rule was chosen, the mean rise was 0.52 eV, and 0.80 eV by this rule, whose mean error was 0.50 eV (77% of the rises' mean size). 40% of those layers were of O, CO, Cl or F, and 75% on pure metals. A full layer can jam, since a step's products need their whole size in it, which can give a false lack of growth. Growth can be very sensitive to those sizes: making one residue 7% smaller cut one cycle's a hundredfold, and giving fragments that differ only in H their own sizes, in place of one, moved some onsets by over 200 K, in several functionals alike. The model also assumes that H crowds only H, that bare metal atoms crowd only each other, that a co-reactant's own O, N, halogen, Si, B, Al or Zn species crowd only each other (but for O beside a halide or oxide precursor), and that all the rest crowd each other. In DFT's layers those groups do crowd each other. The assumption stands in for a real layer's defects and for reactions on top of it, so the groups' amounts can add up to more than a real face holds. One further run has a single group. Where a layer was calculated in two cells, and its lone fragment binds more strongly in the wider one than in the narrower, that gain is left out, as is any smaller repulsion."}, "checks_against_measurements": ["This model missed our pass mark against published processes (70% of each outcome right, and temperatures within 50 K, better than guessing their median and 75% in order). So did an earlier version, whose cases guided its changes. It ran at its own doses, on flat faces, and is fitted to no case, but wasn't built blind to any. Growth counted, self-limited or not, at any temperature that the paper tried, unless one foreign solid stayed favoured. The figures are rev-vdW-DF2's. Its new cases are too few for a pass. Of 6 processes that grew the metal, it grew it in 3, but all of those are just old cases with one more dose. In 6 that grew an oxide or a nitride, it grew no metal, but nothing else either. For 7 precursors, its temperatures of decomposition were a mean 219 K from the published ones (42% of the absolute temperature; +162 K with its sign), or 120 K (23%; +40 K) if their carbon can become graphite, against 85 K for guessing their median. Many of the published ones are only upper bounds, and one is disputed. On the old cases, which are no test of the changes, it grew the metal in 19 of the 24 that did (RPBE in 4, and rev-vdW-DF2 in 2 if every adsorbate crowds every other), and wrongly in 3 of the 11 that didn't. It was off by 78 K (16%; +58 K) in 18 lowest reported temperatures of growth, against 47 K for guessing, and by 267 K (50%; +255 K) in 8 of decomposition, or 126 K (24%; +37 K) with graphite, against 86 K. Temperatures outside 50 to 650 °C count as those ends, and without graphite 9 of the 15 precursors didn't decompose below 650 °C. Most of the processes that grew the metal burn the ligands of Ru, Rh or Ir, and none confirms the model's growth from a chloride, or of a silicide or an aluminide.", "The model also missed our pass mark on published processes for Co, Cu, Ni, Pt, W and four nitrides, with no silicide or aluminide among them. They were listed beforehand, but the model was then changed after runs on closely related cycles, and a few weren't calculated. In rev-vdW-DF2 it grew the metal in 13 of 15 that did (7 if every adsorbate crowds every other, and 4 in RPBE), though two of those were only a Cu precursor's own decomposition. The count stayed at 13 until more of nitrogen's steps were added, which made it 14, but that came after these results had been seen, so the gain is no test. It grew the metal in just 2 of 12 more that had been set aside as poorer tests. It grew a conducting nitride in 2 of 10 that did, and only from 450 °C. Of 28 that gave an oxide, another nitride or nothing, it wrongly grew the conductor in 11 (4 with that crowding), and nothing in 14. With O₂ or O₃ as the only co-reactant, all 12 processes of Co, Cu, Ni and W really gave oxides, but it gave the metal in 7. It was off by a mean 122 K (23% of the absolute temperature; +89 K with its sign) in 11 lowest reported temperatures of growth, most of all on the nitrides, against 79 K for guessing their median. In 11 temperatures of decomposition, many only bounds and none on Cu or Ni, it was off by 264 K (51%; +264 K), or 135 K (26%; +84 K) with graphite, against 66 K. Those figures count as 650 °C the 2 that didn't grow below that, and the 7 that didn't decompose (1 with graphite).", "Against the tabulated enthalpies of 26 whole reactions of 12 precursors (halides, carbonyls and RuO₄), for each molecule of precursor, the mean absolute error was 1.57 eV (47% of the mean size) in rev-vdW-DF2, 1.59 (47%) in r²SCAN+rVV10, 1.94 (57%) in optB88-vdW and 1.76 (52%) in RPBE. Every one was too far uphill in every method, so the methods' spread doesn't show this error. VASP repeated three of them in all but RPBE, and was a further 0.05 to 0.36 eV uphill (2% to 13% of the error). In rev-vdW-DF2, 93 differences between them of over 0.3 eV (5.1 on average) were 15% off, and 95% had the right sign. So rev-vdW-DF2 missed our pass mark (0.5 eV and 15%). For 3 that burn two precursors' ligands, the mean absolute error was 5.53 eV (8.9% of the mean size) in rev-vdW-DF2, 4.46 (7.1%) in r²SCAN+rVV10, 5.67 (9.1%) in optB88-vdW and 4.88 (7.8%) in RPBE. So rev-vdW-DF2 missed our pass mark (the same).", "Against 15 barriers of small molecules on Ru, Rh, Ir and NiAl, derived from measurements (three are those of functionals that match molecular beams, one of them RPBE), the mean absolute error was 0.41 eV (46% of the mean size) in rev-vdW-DF2, 0.50 (55%) in r²SCAN+rVV10, 0.35 (39%) in optB88-vdW and 0.16 (18%) in RPBE. On average rev-vdW-DF2 put the 7 from the gas 0.56 eV (77%) too low, the 5 splittings on the surface 0.29 eV (31%) too low and the 3 recombinations 0.28 eV (22%) too high. In rev-vdW-DF2, 29 differences between them of over 0.2 eV (0.87 on average) were 58% off, and 86% had the right sign. So rev-vdW-DF2 missed our pass mark (0.2 eV and 25%, with differences under 50% off and 85% right in sign). RPBE met it. Trends between faces are barely tested. No measured case had a halogen, a precursor or a large ligand, or was on Mo or a silicide.", "Against 9 binding energies of H, O and small molecules on Ru, Rh and Ir, derived from measurements, the mean absolute error was 0.33 eV (29% of the mean size) in rev-vdW-DF2, 0.49 (43%) in r²SCAN+rVV10, 0.33 (29%) in optB88-vdW and 0.29 (25%) in RPBE. In rev-vdW-DF2, all of them were too strong. RPBE's error is mostly that of NH₃ and two alkanes, which it binds too weakly or not at all. In rev-vdW-DF2, 7 differences between them of over 0.2 eV (0.61 on average) were 25% off, and 100% had the right sign. So rev-vdW-DF2 missed our pass mark (0.2 eV and 25%, with differences under 50% off and 85% right in sign). Trends between faces are barely tested. No measured case had a halogen, a precursor or a large ligand, or was on Mo or a compound."], "this_network": {"fragments": 69, "steps": {"with a saddle": 102, "with no saddle on their lowest proposed path": 4, "with an estimated top": 5, "dropped, since a fragment of theirs falls apart by itself": 1}, "layers": 16}, "how_steps_are_given": "Each functional's list is the reaction energy and the barrier (electronic, in eV), and log10 of the rate constant per second at 200, 300 and 400 °C. All are for the bare face, and count from reactants that lie apart, so crowding changes them. A rate is the constant times each reactant's coverage, and a landing's is for one site at its dose's pressure. The bonds and the prefactor are rev-vdW-DF2's, and the prefactor goes with the electronic barrier at 300 °C. The lists of fastest steps rank only scissions, chosen transfers and desorption, and not additions or most other reverse steps, which may be faster.", "cycle": {"simulation": "rev-vdW-DF2's at 650 °C", "outcome": "self-limited growth, off the film's composition, with solid C favoured", "its last cycle's balance for each Hf atom, to two figures, without traces but with side reactions, which an endless supply of gas can make huge": "1.4 HfI4(g) + 2.7 SiH3N(CH3)2(g) → HfSi2(s) + 0.42 HfI3(g) + 0.06 HN(CH3)2(g) + 2.3 CH3NCH2(g) + 0.66 SiI2(g) + 0.16 C2H2(g) + 0.32 HCN(g) + 5.7 H2(g) + 3 I(g)", "route": "One closed route along that cycle's net flows, for one unit of HfSi2. Others run beside it, so its net reaction needn't be the balance.", "net": {"reaction": "HfI4(g) + 2 SiH3N(CH3)2(g) → HfSi2(s) + 2 CH3NCH2(g) + 4 H2(g) + 4 I(g)", "electronic energy, and free energy at 200, 300 and 400 °C with each gas at 1 bar, in eV": {"rev-vdW-DF2": [10.31, 6.18, 5.41, 4.64], "r²SCAN+rVV10": [10.82, 6.69, 5.92, 5.15], "optB88-vdW": [10.68, 6.54, 5.78, 5.0], "RPBE": [9.89, 5.75, 4.99, 4.21]}, "agreement": "The functionals agree on the sign at 300 °C, where they differ by up to 0.93 eV, or 17% of its mean size."}, "doses": [{"dose": "HfI4", "sum": "HfI4(g) + Si* → HfSi(s) + 4 I(g)", "steps": [{"step": "HfI4(g) → HfI4*", "rev-vdW-DF2": [-3.42, 0.0, 3.5, 3.4, 3.4], "r²SCAN+rVV10": [-3.56, 0.0, 3.5, 3.4, 3.4], "optB88-vdW": [-3.4, 0.0, 3.5, 3.4, 3.4], "RPBE": [-1.46, 0.0, 3.5, 3.4, 3.4]}, {"step": "HfI4* → HfI3* + I*", "rev-vdW-DF2": [0.05, 0.17, 10.5, 10.8, 11.0], "r²SCAN+rVV10": [0.03, 0.18, 10.3, 10.7, 10.9], "optB88-vdW": [0.04, 0.19, 10.2, 10.6, 10.8], "RPBE": [-0.16, 0.22, 9.9, 10.3, 10.6], "bonds_at_the_saddle": "Hf–I 3.47 Å", "log10_prefactor": 12.3}, {"step": "HfI3* → HfI2* + I*", "rev-vdW-DF2": [6.9, 7.8, 8.5], "r²SCAN+rVV10": [0.65, 0.65, 6.0, 7.1, 7.9], "optB88-vdW": [0.53, 0.53, 7.1, 8.0, 8.6], "RPBE": [0.38, 0.45, 7.5, 8.4, 9.0], "bonds_at_the_saddle": "Hf–I 4.19 Å", "log10_prefactor": 12.8}, {"step": "HfI2* → HfI* + I*", "rev-vdW-DF2": [1.01, 1.01, 2.4, 4.3, 5.5], "r²SCAN+rVV10": [1.16, 1.16, 0.8, 3.0, 4.5], "optB88-vdW": [0.98, 0.98, 2.7, 4.4, 5.6], "RPBE": [0.95, 0.96, 2.2, 4.0, 5.2], "bonds_at_the_saddle": "Hf–I 4.23 Å", "log10_prefactor": 13.2}, {"step": "HfI* → Hf* + I*", "rev-vdW-DF2": [0.97, 0.97, 2.8, 4.7, 6.0], "r²SCAN+rVV10": [1.16, 1.16, 0.8, 3.0, 4.6], "optB88-vdW": [0.95, 0.95, 3.0, 4.9, 6.1], "RPBE": [0.98, 0.98, 2.7, 4.4, 5.6], "bonds_at_the_saddle": "Hf–I 4.19 Å", "log10_prefactor": 13.2}, {"step": "I* → I(g)", "times": "4", "rev-vdW-DF2": [2.94, 2.94, -16.9, -11.5, -7.8], "r²SCAN+rVV10": [2.99, 2.99, -17.4, -12.0, -8.1], "optB88-vdW": [2.98, 2.98, -17.4, -11.9, -8.1], "RPBE": [2.48, 2.48, -12.0, -7.5, -4.3], "log10_prefactor": 14.3}, {"step": "Hf* → Hf(s)", "reaction_energy_eV": {"rev-vdW-DF2": -1.46, "r²SCAN+rVV10": -1.71, "optB88-vdW": -1.49, "RPBE": -1.51}}, {"step": "1/2 Hf(s) + Si* → 1/2 HfSi2(s)", "times": "2", "reaction_energy_eV": {"rev-vdW-DF2": -0.97, "r²SCAN+rVV10": -1.07, "optB88-vdW": -0.96, "RPBE": -0.96}}, {"step": "HfSi2(s) → HfSi(s) + Si*", "reaction_energy_eV": {"rev-vdW-DF2": 0.21, "r²SCAN+rVV10": 0.19, "optB88-vdW": 0.21, "RPBE": 0.19}}]}, {"dose": "SiH3N(CH3)2", "sum": "HfSi(s) + 2 SiH3N(CH3)2(g) → HfSi2(s) + 2 CH3NCH2(g) + 4 H2(g) + Si*", "steps": [{"step": "SiH3N(CH3)2(g) → SiH3N(CH3)2*", "times": "2", "rev-vdW-DF2": [-1.79, 0.0, 5.0, 4.9, 4.9], "r²SCAN+rVV10": [-1.91, 0.0, 5.0, 4.9, 4.9], "optB88-vdW": [-1.76, 0.0, 5.0, 4.9, 4.9], "RPBE": [-0.61, 0.0, 5.0, 4.1, 3.5]}, {"step": "SiH3N(CH3)2* → SiH2N(CH3)2* + H*", "times": "2", "rev-vdW-DF2": [-0.23, 0.1, 12.8, 12.9, 12.9], "r²SCAN+rVV10": [-0.25, 0.13, 12.4, 12.6, 12.7], "optB88-vdW": [-0.17, 0.12, 12.6, 12.7, 12.8], "RPBE": [-0.15, 0.12, 12.6, 12.7, 12.8], "bonds_at_the_saddle": "Si–H 2.04 Å", "log10_prefactor": 13.8}, {"step": "SiH2N(CH3)2* → SiHN(CH3)2* + H*", "times": "2", "rev-vdW-DF2": [0.05, 0.29, 10.9, 11.3, 11.6], "r²SCAN+rVV10": [0.11, 0.35, 10.2, 10.8, 11.2], "optB88-vdW": [0.06, 0.32, 10.5, 11.0, 11.4], "RPBE": [0.08, 0.3, 10.7, 11.2, 11.5], "bonds_at_the_saddle": "Si–H 2.07 Å", "log10_prefactor": 13.8}, {"step": "SiHN(CH3)2* → SiN(CH3)2* + H*", "times": "2", "rev-vdW-DF2": [0.22, 0.56, 7.8, 8.8, 9.5], "r²SCAN+rVV10": [0.31, 0.68, 6.6, 7.8, 8.6], "optB88-vdW": [0.26, 0.61, 7.4, 8.4, 9.1], "RPBE": [0.33, 0.66, 6.9, 8.0, 8.8], "bonds_at_the_saddle": "Si–H 2.10 Å", "log10_prefactor": 13.7}, {"step": "SiN(CH3)2* → N(CH3)2* + Si*", "times": "2", "rev-vdW-DF2": [0.33, 0.82, 5.3, 6.7, 7.8], "r²SCAN+rVV10": [0.32, 0.93, 4.1, 5.8, 7.0], "optB88-vdW": [0.34, 0.83, 5.1, 6.6, 7.7], "RPBE": [0.1, 0.76, 5.9, 7.2, 8.2], "bonds_at_the_saddle": "N–Si 2.78 Å", "log10_prefactor": 13.9}, {"step": "N(CH3)2* → CH3NCH2* + H*", "times": "2", "rev-vdW-DF2": [0.18, 0.87, 4.3, 5.6, 6.6], "r²SCAN+rVV10": [0.19, 0.95, 3.5, 5.0, 6.0], "optB88-vdW": [0.33, 0.95, 3.4, 4.9, 6.0], "RPBE": [0.66, 1.19, 0.9, 2.8, 4.2], "bonds_at_the_saddle": "C–H 1.74 Å", "log10_prefactor": 13.3}, {"step": "CH3NCH2* → CH3NCH2(g)", "times": "2", "rev-vdW-DF2": [1.7, 1.7, 0.5, 3.5, 5.6], "r²SCAN+rVV10": [1.79, 1.79, -0.5, 2.7, 4.9], "optB88-vdW": [1.64, 1.64, 1.0, 4.0, 6.0], "RPBE": [0.64, 0.64, 11.8, 12.8, 13.1], "log10_prefactor": 18.4}, {"step": "HfSi(s) + Si* → HfSi2(s)", "reaction_energy_eV": {"rev-vdW-DF2": -0.21, "r²SCAN+rVV10": -0.19, "optB88-vdW": -0.21, "RPBE": -0.19}}, {"step": "2 H* → H2*", "times": "4", "rev-vdW-DF2": [0.09, 0.67, 6.5, 7.7, 8.6], "r²SCAN+rVV10": [0.1, 0.71, 6.1, 7.4, 8.3], "optB88-vdW": [0.05, 0.66, 6.6, 7.8, 8.6], "RPBE": [-0.03, 0.62, 7.1, 8.2, 9.0], "bonds_at_the_saddle": "H–H 1.29 Å", "log10_prefactor": 13.6}, {"step": "H2* → H2(g)", "times": "4", "rev-vdW-DF2": [0.38, 0.38, 11.0, 11.6, 11.9], "r²SCAN+rVV10": [0.44, 0.44, 10.4, 11.1, 11.5], "optB88-vdW": [0.37, 0.37, 11.2, 11.7, 12.1], "RPBE": [0.18, 0.18, 13.0, 13.1, 13.1], "log10_prefactor": 14.9}]}]}, "competing_reactions": {"fastest_steps_of_each_reactant_and_ligand": {"HfI4*": [{"step": "HfI4* → HfI3* + I*", "values": "as above"}, {"step": "HfI4* + Si* → HfI3* + SiI*", "rev-vdW-DF2": [0.39, 0.48, 7.0, 7.9, 8.6], "r²SCAN+rVV10": [0.49, 0.64, 5.4, 6.6, 7.4], "optB88-vdW": [0.38, 0.54, 6.4, 7.5, 8.2], "RPBE": [0.25, 0.69, 4.8, 6.1, 7.0], "bonds_at_the_saddle": "Hf–I 3.62 Å, I–Si 3.22 Å", "log10_prefactor": 12.2}, {"step": "HfI4* + SiH3* → HfI3* + SiH3I*", "rev-vdW-DF2": [0.25, 0.61, 5.7, 6.9, 7.7], "r²SCAN+rVV10": [0.26, 0.69, 4.8, 6.2, 7.1], "optB88-vdW": [0.3, 0.54, 6.4, 7.5, 8.2], "RPBE": [0.14, 0.68, 5.0, 6.3, 7.3], "bonds_at_the_saddle": "Hf–I 4.01 Å, I–Si 3.02 Å", "log10_prefactor": 12.3}, {"step": "HfI4* → HfI4(g)", "rev-vdW-DF2": [3.42, 3.42, -17.8, -11.7, -7.4], "r²SCAN+rVV10": [3.56, 3.56, -19.3, -12.9, -8.5], "optB88-vdW": [3.4, 3.4, -17.6, -11.5, -7.2], "RPBE": [1.46, 1.46, 3.1, 5.6, 7.3], "log10_prefactor": 18.4}], "SiH3N(CH3)2*": [{"step": "SiH3N(CH3)2* → SiH2N(CH3)2* + H*", "values": "as above"}, {"step": "SiH3N(CH3)2* → N(CH3)2* + SiH3*", "rev-vdW-DF2": [0.16, 7.3, 8.3, 9.0], "r²SCAN+rVV10": [0.2, 0.63, 6.7, 7.8, 8.6], "optB88-vdW": [0.16, 0.63, 6.7, 7.8, 8.5], "RPBE": [-0.01, 0.65, 6.5, 7.6, 8.4], "bonds_at_the_saddle": "N–Si 2.40 Å", "log10_prefactor": 13.3}, {"step": "SiH3N(CH3)2* → SiH3N(CH3)2(g)", "rev-vdW-DF2": [1.79, 1.79, 0.3, 3.4, 5.7], "r²SCAN+rVV10": [1.91, 1.91, -0.9, 2.5, 4.8], "optB88-vdW": [1.76, 1.76, 0.6, 3.7, 5.9], "RPBE": [0.61, 0.61, 12.9, 13.1, 13.1], "log10_prefactor": 19.2}]}, "the_precursor_alone": {"about": "One dose and purge of the precursor on the clean face at 400 °C, in rev-vdW-DF2's simulation.", "gases_given_off_less_taken_up_per_nm2": {"HfI4(g)": -1.5}, "left_on_each_nm2": {"I*": 0.98, "HfI3*": 0.98, "HfI4*": 0.55, "Si*": 0.06}, "one_of_its_routes": "HfI4(g) → HfI4*", "steps": [{"step": "HfI4(g) → HfI4*", "values": "as above"}]}, "by_thermodynamics": {"about": "Each reactant's most favourable overall reaction by itself or with the film, whatever its rate, among the calculated solids and this network's gases, by rev-vdW-DF2's free energy at 300 °C.", "HfI4": "none", "SiH3N(CH3)2": {"reaction": "7 HfSi(s) + SiH3N(CH3)2(g) → 4 HfSi2(s) + 2 HfC(s) + HfN(s) + 9/2 H2(g)", "electronic energy, and free energy at 200, 300 and 400 °C with each gas at 1 bar, in eV": {"rev-vdW-DF2": [-2.28, -4.82, -5.18, -5.56], "r²SCAN+rVV10": [-1.86, -4.4, -4.76, -5.14], "optB88-vdW": [-2.41, -4.95, -5.31, -5.69], "RPBE": [-0.63, -3.18, -3.54, -3.92]}, "agreement": "The functionals agree on the sign at 300 °C, where they differ by up to 1.77 eV, or 38% of its mean size."}}, "decomposition_in_the_gas": {"method": "Single points in Gaussian bases in our DFT code, on PBE0-D3(BJ) structures, for the single steps that a search with the learned potential OrbMol-v2 found likeliest. Saddles have transition-state theory's rates, and bonds that break without one a ceiling, from rejoining at every collision. The rates are for 10 Pa of the vapour in 100 Pa of N2, and are forward ones alone, so less is lost where the products rejoin. Surfaces, chains and routes of several steps aren't counted, and can be far faster. Against 5 measured rates of silanes' and aluminium alkyls' eliminations at high pressure, the rates were off by a mean factor of 18.1 in ωB97M-V, 19.8 in PBE0-D3(BJ) and 86.0 in r²SCAN-D4. As free-energy barriers, in ωB97M-V, 8 differences between them of over 0.2 eV (0.68 on average) were 29% off, and 100% had the right sign. So ωB97M-V missed our pass mark (tenfold, with differences under 50% off and 85% right in sign). No transition metal's rate was checked, nor the slowing at low pressure. These rates aren't in the simulation.", "HfI4": {"fastest_at_400_°C": "HfI4 → HfI3 + I", "log10 of a ceiling on the calculated channels' forward rate per second at 200, 300 and 400 °C": {"ωB97M-V": [-20.1, -14.1, -10.0], "PBE0-D3(BJ)": [-21.8, -15.4, -11.1], "r²SCAN-D4": [-21.5, -15.2, -10.9], "ωB97M(2)": [-22.6, -16.1, -11.7], "CCSD(T)": [-22.4, -15.9, -11.5]}}, "SiH3N(CH3)2": {"fastest_at_400_°C": "SiH3N(CH3)2 → SiHN(CH3)2 + H2", "log10 of the calculated channels' forward rate per second at 200, 300 and 400 °C": {"ωB97M-V": [-14.8, -9.8, -6.3], "PBE0-D3(BJ)": [-13.4, -8.7, -5.3], "r²SCAN-D4": [-12.9, -8.3, -4.9], "ωB97M(2)": [-15.8, -10.6, -7.0], "CCSD(T)": [-15.0, -10.0, -6.5]}}}}, "simulated_growth": {"about": "Simulated every 25 °C. Growth is the metal's atoms a nm² in the last cycle, and counts from 0.15. It's unlimited, as in chemical vapour deposition, if it's over 30 or if a dose of the precursor by itself still deposits over a quarter as much after 200 to 1,900 s of it, on the shared steps, which lack any traps or routes that this cycle's add. That deposit may then still be changing, by tenfold or more. What one reactant deposits otherwise is named at about that share, and etching is a net loss of the metal. Such rates assume an endless supply of gas. Self-limited growth needn't be saturated, since the cycle may clear the residues that stop a reactant by itself. A window is where growth is self-limited, the metal's share of the deposit is within 9 at.% of the film's, the precursor doesn't go on depositing with its residues, and no foreign solid is named. One is named only if it's favoured at the end of every dose (in unlimited growth, of the precursor's), among the elements and the incomplete set of compounds, nearly all binary, that were calculated. The face also has to hold over one atom a nm² of each of its foreign elements, even if only in whole ligands, so a solid may be favoured within a window too. Of several, the one that gains most for each of its atoms is named, though another may be more stable. All four functionals put every checked deposition from a halide, a carbonyl or RuO4 too far uphill, by about half of its enthalpy's mean size, so a lack of growth, or etching, may be false even where they agree.", "rev-vdW-DF2": {"outcomes": {"50 °C": "no growth of HfSi, with solid SiC favoured", "75 to 100 °C": "no growth of HfSi, with solid C favoured", "125 °C": "no growth of HfSi, with solid SiC favoured", "150 °C": "no growth of HfSi", "175 to 250 °C": "no growth of HfSi, with solid SiC favoured", "275 to 375 °C": "no growth of HfSi", "400 to 450 °C": "no growth of HfSi, with solid SiC favoured", "475 to 625 °C": "no growth of HfSi, with solid C favoured", "650 °C": "self-limited growth, off the film's composition, with solid C favoured"}, "°C": [100, 150, 200, 250, 300, 350, 400], "Hf in a cycle": [0, 0, 0, 0, 0, 0, 0], "Si in a cycle": [0, 0, 0, 0, 0, 0, 0], "Hf from the precursor alone": [0, 0, 0, 0, 0, 0, 0], "still_changing_in_the_last_cycle": "450 °C", "at_400_°C_where_the_cycles_give_no_growth": {"left_on_each_nm2": {"Si*": 15, "HfI3*": 1.4, "C2*": 0.6, "I*": 0.39}, "most_limiting_step": "HfI* → Hf* + I*, in the dose and purge of SiH3N(CH3)2. Its barrier on the bare face is 0.97 eV. Made ten times faster both ways, it raises the growth a few cycles later from 0.0022 to 0.0089, the most of 27 tried that pile up no residue. Over the last 20 of 200 more cycles the mean growth is 0.0058 with that haste, and 0.0028 without. It makes a bare adatom, which real growth may not need."}}, "r²SCAN+rVV10": {"outcomes": {"50 to 475 °C": "no growth of HfSi", "500 to 625 °C": "no growth of HfSi, with solid SiC favoured", "650 °C": "no growth of HfSi, with solid C favoured"}, "°C": [100, 150, 200, 250, 300, 350, 400], "Hf in a cycle": [0, 0, 0, 0, 0, 0, 0], "Si in a cycle": [0, 0, 0, 0, 0, 0, 0], "Hf from the precursor alone": [0, 0, 0, 0, 0, 0, 0], "at_400_°C_where_the_cycles_give_no_growth": {"left_on_each_nm2": {"Si*": 15, "HfI3*": 0.95, "I*": 0.87}, "most_limiting_step": "HfI4* → HfI4(g), in the dose and purge of SiH3N(CH3)2. Its barrier on the bare face is 3.56 eV. Made ten times faster both ways, it raises the growth a few cycles later from 7.2e-08 to 2.4e-07, the most of 5 tried that pile up no residue. Over the last 20 of 200 more cycles the mean growth is 2.7e-07 with that haste, and 9.6e-08 without."}}, "optB88-vdW": {"outcomes": {"50 to 75 °C": "no growth of HfSi, with solid C favoured", "100 °C": "no growth of HfSi, with solid Si3N4 favoured", "125 to 325 °C": "no growth of HfSi, with solid SiC favoured", "350 to 375 °C": "no growth of HfSi", "400 to 450 °C": "no growth of HfSi, with solid SiC favoured", "475 to 600 °C": "no growth of HfSi, with solid C favoured", "625 °C": "self-limited growth, off the film's composition, with solid C favoured", "650 °C": "self-limited growth, off the film's composition, with solid SiC favoured"}, "°C": [100, 150, 200, 250, 300, 350, 400], "Hf in a cycle": [0, 0, 0, 0, 0, 0, 0], "Si in a cycle": [0, 0, 0, 0, 0, 0, 0], "Hf from the precursor alone": [0, 0, 0, 0, 0, 0, 0], "still_changing_in_the_last_cycle": "450 °C", "at_400_°C_where_the_cycles_give_no_growth": {"left_on_each_nm2": {"Si*": 15, "HfI3*": 1.2, "C2*": 0.59, "I*": 0.41}, "most_limiting_step": "HfI* → Hf* + I*, in the dose and purge of SiH3N(CH3)2. Its barrier on the bare face is 0.95 eV. Made ten times faster both ways, it raises the growth a few cycles later from 0.0023 to 0.0092, the most of 26 tried that pile up no residue. Over the last 20 of 200 more cycles the mean growth is 0.0063 with that haste, and 0.0028 without. It makes a bare adatom, which real growth may not need."}}, "RPBE": {"outcomes": {"50 °C": "no growth of HfSi, with solid SiC favoured", "75 to 475 °C": "no growth of HfSi", "500 to 625 °C": "self-limited growth, off the film's composition", "650 °C": "self-limited growth, off the film's composition; a dose converts or removes nearly all of the main solid within reach, so the amounts may depend on that assumed depth"}, "°C": [100, 150, 200, 250, 300, 350, 400], "Hf in a cycle": [0, 0, 0, 0, 0, 0, 0], "Si in a cycle": [0, 0, 0, 0, 0, 0, 0.0081], "Hf from the precursor alone": [0, 0, 0, 0, 0, 0, 0], "at_400_°C_where_the_cycles_give_no_growth": {"left_on_each_nm2": {"Si*": 15, "I*": 0.68}, "most_limiting_step": "SiI2* → SiI2(g), in the dose and purge of SiH3N(CH3)2. Its barrier on the bare face is 2.14 eV. Made ten times faster both ways, it raises the growth a few cycles later from 0.0041 to 0.0093, the most of 16 tried that pile up no residue. Over the last 20 of 200 more cycles the mean growth is 0.01 with that haste, and 0.0041 without."}}, "rev-vdW-DF2, if every adsorbate crowds every other": {"50 to 650 °C": "no growth of HfSi"}, "rev-vdW-DF2, if a metal atom can join or leave the film with one halogen, as at a kink": {"50 °C": "no growth of HfSi, with solid SiC favoured", "75 to 100 °C": "no growth of HfSi, with solid C favoured", "125 °C": "no growth of HfSi, with solid SiC favoured", "150 °C": "no growth of HfSi", "175 to 350 °C": "no growth of HfSi, with solid SiC favoured", "375 to 475 °C": "no growth of HfSi, with solid C favoured", "500 to 625 °C": "self-limited growth, off the film's composition, with solid C favoured", "650 °C": "self-limited growth, off the film's composition, with solid C favoured; a dose converts or removes nearly all of the main solid within reach, so the amounts may depend on that assumed depth"}}, "one_simulated_cycle": {"about": "Cycle 17 of rev-vdW-DF2's simulation at 650 °C, on each nm². Only the largest amounts are given.", "doses": [{"dose": "HfI4", "gases_given_off_less_taken_up": {"I(g)": 0.81, "HfI4(g)": -0.38, "SiI2(g)": 0.18, "HfI3(g)": 0.11, "I2(g)": 0.0088}, "left_after_its_purge": {"Si*": 15, "C2*": 3.7, "C*": 0.15}, "change_in_solids": {"HfSi(s)": 0.55, "HfSi2(s)": -0.36}}, {"dose": "SiH3N(CH3)2", "gases_given_off_less_taken_up": {"H2(g)": 1.5, "SiH3N(CH3)2(g)": -0.71, "CH3NCH2(g)": 0.61, "HCN(g)": 0.086, "C2H2(g)": 0.042, "HN(CH3)2(g)": 0.016}, "left_after_its_purge": {"Si*": 15, "C2*": 3.7, "C*": 0.15}, "change_in_solids": {"HfSi2(s)": 0.63, "HfSi(s)": -0.55}}]}, "simulated_window_up_to_400_°C": {"rev-vdW-DF2": "none", "r²SCAN+rVV10": "none", "optB88-vdW": "none", "RPBE": "none", "agreement": "No functional has one.", "rev-vdW-DF2, if every adsorbate crowds every other": "none", "rev-vdW-DF2, if a metal atom can join or leave the film with one halogen, as at a kink": "none"}}